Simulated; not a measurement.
{"formula": "Li8Rh4O11", "space_group": "P1", "property": "electric field gradients and quadrupole couplings", "method": {"name": "r²SCAN", "program": "dft", "known_error": "In our tests on 74 crystals, none a known magnet or with a U, 83 quadrupole couplings lay typically 10% from the measured ones, but small ones can be far off, and in four salts with nearly degenerate d orbitals Fe's Mössbauer splittings were mostly 1.6 to 3 times too large."}, "notes": ["The gradients are for atoms at rest. Vzz is the tensor's principal value of largest size. A coupling is the size of eQVzz/h, for the isotope's tabulated quadrupole moment Q (Stone, IAEA, INDC(NDS)-0833, 2021). A site's number counts its element's sites in the structure's order.", "The gradients are those of the magnetic state, whose order, uneven filling of the orbitals or slight distortion can give a site a gradient or an asymmetry that the structure's symmetry forbids. Where it makes a site's atoms differ, the largest is given. An NQR line leaves out the hyperfine field of that order, which would split it.", "The remaining notes are on the crystal's structure and ground state.", "Without a U, r²SCAN can turn an insulating oxide or halide with moments into a metal.", "r²SCAN can give a metal moments that are too large, or that the real one lacks, and can choose the wrong order."], "caution": "Some of these results are doubtful; see the notes after them.", "structure": {"cell": {"a": 4.987, "b": 5.067, "c": 8.867, "alpha": 72.86, "beta": 82.63, "gamma": 81.04}, "sites": [["Li", "1a", 0, 0, 0], ["Li", "1a", -0.0009, 0.703, 0.3138], ["Li", "1a", 0.2561, 0.4695, 0.0759], ["Li", "1a", 0.4913, 0.8701, 0.1422], ["Li", "1a", 0.4952, 0.54, 0.4751], ["Li", "1a", 0.5256, 0.1871, 0.8071], ["Li", "1a", 0.7406, 0.9539, 0.5561], ["Li", "1a", 0.9711, 0.3868, 0.618], ["Rh", "1a", 0.229, 0.7832, 0.7313], ["Rh", "1a", 0.2545, 0.1198, 0.3917], ["Rh", "1a", 0.7453, 0.2834, 0.2274], ["Rh", "1a", 0.7599, 0.6234, 0.8876], ["O", "1a", 0.1197, 0.0911, 0.1893], ["O", "1a", 0.1247, 0.7573, 0.5239], ["O", "1a", 0.3555, 0.1514, 0.5978], ["O", "1a", 0.37, 0.8284, 0.9247], ["O", "1a", 0.378, 0.4914, 0.2716], ["O", "1a", 0.5957, 0.5767, 0.6992], ["O", "1a", 0.6216, 0.9165, 0.3496], ["O", "1a", 0.6471, 0.2625, 0.0163], ["O", "1a", 0.8709, 0.6432, 0.095], ["O", "1a", 0.8792, 0.3182, 0.4255], ["O", "1a", 0.8771, 0.9907, 0.7711]], "relaxed_in": "r²SCAN", "starting_structure": "a calculated one from the Open Quantum Materials Database"}, "values": {"sites": {"Li1": {"Vzz_1e21_V_per_m2": -0.09, "asymmetry": 0.72, "Vzz_axis": "at 82° to its shortest bond (to O)", "isotope": "7Li", "quadrupole_coupling_size_MHz": 0.091, "highest_NQR_line_MHz": 0.049}, "Li2": {"Vzz_1e21_V_per_m2": 0.1, "asymmetry": 0.84, "Vzz_axis": "towards a neighbouring O", "isotope": "7Li", "quadrupole_coupling_size_MHz": 0.098, "highest_NQR_line_MHz": 0.054}, "Li3": {"Vzz_1e21_V_per_m2": 0.1, "asymmetry": 0.7, "Vzz_axis": "towards a neighbouring O", "isotope": "7Li", "quadrupole_coupling_size_MHz": 0.093, "highest_NQR_line_MHz": 0.05}, "Li4": {"Vzz_1e21_V_per_m2": -0.06, "asymmetry": 0.73, "Vzz_axis": "at 71° to its shortest bond (to O)", "isotope": "7Li", "quadrupole_coupling_size_MHz": 0.055, "highest_NQR_line_MHz": 0.03}, "Li5": {"Vzz_1e21_V_per_m2": 0.05, "asymmetry": 0.44, "Vzz_axis": "at 27° to its shortest bond (to O)", "isotope": "7Li", "quadrupole_coupling_size_MHz": 0.046, "highest_NQR_line_MHz": 0.024}, "Li6": {"Vzz_1e21_V_per_m2": -0.18, "asymmetry": 0.38, "Vzz_axis": "towards a neighbouring O", "isotope": "7Li", "quadrupole_coupling_size_MHz": 0.173, "highest_NQR_line_MHz": 0.088}, "Li7": {"Vzz_1e21_V_per_m2": -0.07, "asymmetry": 1.0, "isotope": "7Li", "quadrupole_coupling_size_MHz": 0.067, "highest_NQR_line_MHz": 0.039}, "Li8": {"Vzz_1e21_V_per_m2": 0.08, "asymmetry": 0.28, "Vzz_axis": "at 13° to its shortest bond (to O)", "isotope": "7Li", "quadrupole_coupling_size_MHz": 0.073, "highest_NQR_line_MHz": 0.037}, "Rh1": {"Vzz_1e21_V_per_m2": -8.33, "asymmetry": 0.18}, "Rh2": {"Vzz_1e21_V_per_m2": -6.31, "asymmetry": 0.27}, "Rh3": {"Vzz_1e21_V_per_m2": -6.58, "asymmetry": 0.55}, "Rh4": {"Vzz_1e21_V_per_m2": -8.42, "asymmetry": 0.4}, "O1": {"Vzz_1e21_V_per_m2": -8.41, "asymmetry": 0.37, "isotope": "17O", "quadrupole_coupling_size_MHz": 5.21, "highest_NQR_line_MHz": 1.52}, "O2": {"Vzz_1e21_V_per_m2": -7.73, "asymmetry": 0.62, "isotope": "17O", "quadrupole_coupling_size_MHz": 4.78, "highest_NQR_line_MHz": 1.35}, "O3": {"Vzz_1e21_V_per_m2": -9.48, "asymmetry": 0.52, "isotope": "17O", "quadrupole_coupling_size_MHz": 5.87, "highest_NQR_line_MHz": 1.68}, "O4": {"Vzz_1e21_V_per_m2": -9.24, "asymmetry": 0.42, "isotope": "17O", "quadrupole_coupling_size_MHz": 5.72, "highest_NQR_line_MHz": 1.66}, "O5": {"Vzz_1e21_V_per_m2": -10.8, "asymmetry": 0.17, "isotope": "17O", "quadrupole_coupling_size_MHz": 6.66, "highest_NQR_line_MHz": 1.99}, "O6": {"Vzz_1e21_V_per_m2": 5.09, "asymmetry": 0.94, "isotope": "17O", "quadrupole_coupling_size_MHz": 3.15, "highest_NQR_line_MHz": 0.842}, "O7": {"Vzz_1e21_V_per_m2": -8.64, "asymmetry": 0.28, "isotope": "17O", "quadrupole_coupling_size_MHz": 5.35, "highest_NQR_line_MHz": 1.58}, "O8": {"Vzz_1e21_V_per_m2": -5.03, "asymmetry": 0.84, "isotope": "17O", "quadrupole_coupling_size_MHz": 3.12, "highest_NQR_line_MHz": 0.847}, "O9": {"Vzz_1e21_V_per_m2": -8.57, "asymmetry": 0.5, "isotope": "17O", "quadrupole_coupling_size_MHz": 5.31, "highest_NQR_line_MHz": 1.52}, "O10": {"Vzz_1e21_V_per_m2": -8.91, "asymmetry": 0.41, "isotope": "17O", "quadrupole_coupling_size_MHz": 5.52, "highest_NQR_line_MHz": 1.6}, "O11": {"Vzz_1e21_V_per_m2": -7.19, "asymmetry": 0.44, "isotope": "17O", "quadrupole_coupling_size_MHz": 4.45, "highest_NQR_line_MHz": 1.29}}}, "ground_state": {"method": "r²SCAN", "program": "dft", "energy_above_hull_meV_per_atom": 51, "magnetic_order": "ferromagnetic", "kind_of_order_is_decided_in_this_method": false}, "notes_on_the_results": {"notes": ["At Rh1, Rh2, Rh3, Rh4, O1, O2, O3, O4, O5, O6, O7, O8, O9, O10 and O11, a coarser mesh of k-points may change the gradient by up to a quarter, or by 0.04 × 10²¹ V/m² where it is small.", "Where the asymmetry is near 1, Vzz's sign and axis say little.", "The remaining notes are on the crystal's structure and ground state.", "The magnetic order is undecided, since the lowest states are too close to rank with confidence.", "The ground state leaves out spin–orbit coupling, which is strong on Rh, and can change or remove the moments, and with them the order and any gap."]}, "run_times": {"this_property": ["r²SCAN single point with electric field gradients, 2 runs (23 atoms, spin-polarised): 3.7 min (450 k-points) and 9.3 min (1,008 k-points) on 16 vCPUs (Intel Xeon)."]}}